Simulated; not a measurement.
{"formula": "Sr4Bi2O", "space_group": "I4/mmm", "property": "orbital make-up of the electronic states", "method": {"name": "r²SCAN+rVV10, with Löwdin's projections of the states", "program": "our DFT code", "known_error": "In our tests on 61 crystals, our DFT code and VASP agreed within 0.05 eV on a centre and 1 point on a share nine times in ten, but another choice of orbitals often changes a share by 10 to 60% of itself, and typically moves a centre by 0.1 eV, or by 0.3 for an early metal's d and 0.7 for a metal's p."}, "notes": ["Our DFT code projects the states on free atoms' orbitals, made orthogonal by Löwdin's method, and our own script averages over energy, so counts and shares are approximate.", "A shell's centre is the mean energy of the middle 80% of its filled states, over all its element's atoms, and its marks are the means around their 10% and 90% points. Its count includes its share of the bonds, so a formally empty shell has one too.", "What a shell has below the lowest energy that is counted, as in the 2s bands of N, O and F, is left out, so its count can be short.", "Energies are from the valence-band top, and states are counted down to −12 eV, or −17 for Bi 6s. A shell may have gaps between its marks, so its centre is a mean and needn't be a level. Weight in a distant band can pull a mark far out, and the centre too.", "The shares of the highest filled and the lowest empty state are means over any states that are degenerate with them. Those within 0.3 eV can differ, since a flatter band nearby can outweigh that state.", "The rest of the states lies in shells that aren't named, such as most elements' outer s, or in no orbital, as between the atoms. Most metals' empty p shells aren't projected on, so their neighbours' counts and shares take in part of that weight.", "The empty d shell of Sr is projected on for the shares, and not for the counts.", "The d shell of Sr is wide enough to take in part of the neighbours' states, so its weight in the filled states can be too high.", "These states are calculated without spin–orbit coupling, which would split Bi 6p.", "The remaining notes are on the crystal's structure and ground state.", "Without spin–orbit coupling, the gap in r²SCAN+rVV10 of a compound of Pb, Bi or Po can be far wider than the real one, as it is in PbTe and Bi₂Te₃.", "With spin–orbit coupling a gap in r²SCAN+rVV10 is usually too narrow, so it needn't be nearer the real one than the gap without."], "values": {"filled_shells": {"Bi 6s": {"electrons_per_atom": 1.8, "centre_eV": -9.78, "lower_mark_eV": -9.9, "upper_mark_eV": -9.7}, "Bi 6p": {"electrons_per_atom": 4.9, "centre_eV": -1.22, "lower_mark_eV": -2.1, "upper_mark_eV": -0.6}, "O 2p": {"electrons_per_atom": 5.4, "centre_eV": -3.26, "lower_mark_eV": -3.7, "upper_mark_eV": -2.4}}, "shares_within_0.3_eV_of_the_valence_band_top_percent": {"Bi 6p": 82, "Sr 4d": 13, "O 2p": 3, "the rest": 3}, "shares_within_0.3_eV_of_the_conduction_band_bottom_percent": {"Sr 4d": 88, "Bi 6p": 4, "Bi 6s": 1, "the rest": 8}, "shares_of_the_highest_filled_state_percent": {"Bi 6p": 87, "Sr 4d": 9, "O 2p": 3, "the rest": 2}, "shares_of_the_lowest_empty_state_percent": {"Sr 4d": 95, "the rest": 5}}, "structure": {"cell": {"a": 5, "c": 17.447}, "sites": [["Sr", "4c", 0, 0.5, 0], ["Sr", "4e", 0, 0, 0.1669], ["Bi", "4e", 0, 0, 0.361], ["O", "2a", 0, 0, 0]], "relaxed_in": "r²SCAN+rVV10", "starting_structure": "a calculated one from the Open Quantum Materials Database"}, "ground_state": {"method": "r²SCAN+rVV10", "program": "our DFT code", "energy_above_hull_meV_per_atom": 0, "magnetic_order": "none"}, "run_times": {"this_property": ["Our DFT code, r²SCAN+rVV10 single point with density of states, 2 runs (7 atoms, 5×5×5 k-mesh, 12×12×12 k-mesh for the density of states): 12 to 14 s each on 16 vCPUs (AMD EPYC).", "Of these, the runs added for the analysis of the shells used 3.7 vCPU-minutes.", "Of these, the runs added for the analysis of the band edges used 3.2 vCPU-minutes."]}}